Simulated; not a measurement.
{"formula": "C18H17BrO4", "space_group": "P-1", "property": "refractive index and optical absorption", "method": {"name": "r²SCAN+rVV10 by independent particles, moved to HSE06's gap, without excitons, local fields, phonons or spin–orbit coupling", "program": "dft", "known_error": "In our tests on three crystals of molecules or rare-gas atoms the refractive index was 6 to 9% too high, partly because their relaxed cells are denser than the measured ones."}, "notes": ["Local fields, which are strong in a molecule or a molecular ion, would lower the index most along its bonds, and can halve the birefringence, though they hardly changed a carbonate's.", "The onsets rest on HSE06's gap, which is too narrow in such crystals, and leave out excitons, which lower a real edge and so take back much of that error, or reverse it. In our two tests, that gap lay 0.3 and 0.4 eV above the measured edge of absorption.", "Coordinates of k are in the reciprocal axes of the conventional cell.", "The remaining notes are on the crystal's structure and ground state.", "In a crystal of molecules, the gap in r²SCAN+rVV10 was typically 35 to 45% narrower than by G₀W₀ in our tests."], "values": {"refractive_index_at_long_wavelengths": 1.87, "electronic_permittivity": 3.57, "refractive_index_at_589_nm": 2.01, "refractive_index_at_589_nm_by_polarisation": {"at 54° from a": 1.57, "at 35° from c": 1.93, "at 40° from a": 2.53}, "birefringence_at_long_wavelengths": 0.66, "birefringence_at_589_nm": 0.966, "abbe_number": 5.3, "onset_of_direct_absorption_at_1_per_μm_eV": 2.89, "onset_above_band_gap_eV": 0.08, "onset_of_direct_absorption_at_10_per_μm_eV": 2.93, "direct_absorption_at_589_nm_per_μm": 0, "efficiency_of_an_ideal_solar_cell_0.5_μm_thick_by_direct_absorption_percent": 5.4}, "structure": {"cell": {"a": 6.269, "b": 9.141, "c": 14.016, "alpha": 104.48, "beta": 94.92, "gamma": 99.01}, "sites": [["C", "2i", 0.0054, 0.08, 0.2515], ["C", "2i", 0.0839, 0.5275, 0.3197], ["C", "2i", 0.0939, 0.943, 0.2543], ["C", "2i", 0.1503, 0.6055, 0.9328], ["C", "2i", 0.1582, 0.8771, 0.6804], ["C", "2i", 0.163, 0.9185, 0.5911], ["C", "2i", 0.2638, 0.911, 0.2035], ["C", "2i", 0.2572, 0.1033, 0.9794], ["C", "2i", 0.3046, 0.8674, 0.5246], ["C", "2i", 0.3043, 0.7868, 0.7041], ["C", "2i", 0.3118, 0.6505, 0.2239], ["C", "2i", 0.3514, 0.3473, 0.8956], ["C", "2i", 0.372, 0.7822, 0.1884], ["C", "2i", 0.4101, 0.5231, 0.1983], ["C", "2i", 0.4207, 0.4739, 0.8601], ["C", "2i", 0.4463, 0.7771, 0.5504], ["C", "2i", 0.4498, 0.7374, 0.6398], ["C", "2i", 0.4562, 0.2221, 0.8721], ["H", "2i", 0.0183, 0.8679, 0.295], ["H", "2i", 0.0568, 0.4479, 0.6431], ["H", "2i", 0.0385, 0.4205, 0.2607], ["H", "2i", 0.0208, 0.5075, 0.897], ["H", "2i", 0.0508, 0.9884, 0.5718], ["H", "2i", 0.094, 0.7113, 0.9299], ["H", "2i", 0.0946, 0.1086, 0.9471], ["H", "2i", 0.2139, 0.5174, 0.3736], ["H", "2i", 0.1978, 0.6054, 1.0096], ["H", "2i", 0.222, 0.3469, 0.9415], ["H", "2i", 0.2527, -0.0038, 1.0002], ["H", "2i", 0.3044, 0.8965, 0.4543], ["H", "2i", 0.3045, 0.7566, 0.774], ["H", "2i", 0.3266, 0.9974, 0.167], ["H", "2i", 0.3162, 0.2001, 0.0447], ["H", "2i", 0.3586, 0.4202, 0.2213], ["H", "2i", 0.4341, 0.3302, 0.3416], ["O", "2i", 0.0588, 0.161, 0.1953], ["O", "2i", 0.1501, 0.6561, 0.2813], ["O", "2i", 0.3331, 0.6022, 0.879], ["O", "2i", 0.4056, 0.0984, 0.9071], ["Br", "2i", 0.3574, 0.2951, 0.5385]], "relaxed_in": "r²SCAN+rVV10", "starting_structure": "a measured one from the Crystallography Open Database"}, "ground_state": {"method": "r²SCAN+rVV10", "program": "dft", "energy_above_hull_meV_per_atom": 244, "magnetic_order": "none"}, "notes_on_the_results": {"notes": ["Every transition is moved up by 0.65 eV, which makes the least direct gap 2.89 eV, as in HSE06. The band gap in HSE06 is 2.81 eV, and without phonons nothing is absorbed between the two.", "The transition across r²SCAN+rVV10's least direct gap, at the zone-boundary point k = (0.5, 0, −0.5), is allowed: its Kane energy 2|p|²/m is 1.11 eV, as a mean over polarisations. Another strong transition lies only 0.12 eV higher, and isn't counted.", "Some polarisation reaches 1 per μm at 2.89 eV, and at 3.60 eV all of them do, a spread of 0.71 eV. The first polarisation lies at 43° from a and the last at 52° from c, 88° apart. In between, the strongest absorption falls back to 0.01 per μm, at 3.32 eV.", "Up to 10 eV, the mean ε₂, smoothed by 0.1 eV, has 8 peaks, of which the lowest in energy and the most prominent are 6.6 at 3.1 eV, 1.7 at 4.1 eV, 3.6 at 5.8 eV and 2.0 at 8.9 eV.", "The mean indices, the absorption, its onsets and the efficiency are from n and k averaged over the three principal polarisations, whose permittivities are the eigenvalues of the complex tensor. The electronic permittivity is the mean of those eigenvalues in the static limit, and so needn't be the mean index squared.", "Sunlight (AM1.5G) offers 3.0 mA/cm² above the band gap of 2.81 eV, of which a film 500 nm thick on a mirror, with no reflection at its front, absorbs 2.4 by direct transitions. With only the radiative loss of a perfect absorber with that gap, a film's efficiency would be 5.4%.", "At photon energies where a polarisation has a negative ε₁ and an ε₂ under 0.05, it reflects light and hardly absorbs it, so its k counts as zero in the absorption, the onsets and the efficiency. That holds for a uniform film, and for these smeared lines, which have no far tails. Lines with tails could absorb much of that light, and so could a film of very fine grains, unless all three ε₁ are negative. Counting that k would raise the efficiency from 5.4 to 5.8%."]}, "run_times": {"this_property": ["HSE06 single point with band energies (80 atoms, 12 k-points, bands at 5 k-points): 80 s on 32 vCPUs (Intel Xeon).", "r²SCAN+rVV10 single point with independent-particle optics (80 atoms, 24 k-points, 12-point k-mesh for the optics, 308 bands, k·p interpolation between the k-points): 1.8 min on 16 vCPUs (Intel Xeon).", "r²SCAN+rVV10 single point with independent-particle optics (80 atoms, 24 k-points, 1 k-point for the optics, 102 empty bands): 39 s on 16 vCPUs (AMD EPYC).", "Together these used 82 vCPU-minutes."]}}